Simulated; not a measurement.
{"formula": "Na6MoBr12", "space_group": "R-3", "property": "spin–orbit splittings at the band edges", "method": {"name": "r²SCAN with spin–orbit coupling", "program": "dft", "known_error": "In our tests on 11 semiconductors with no atom heavier than tellurium, r²SCAN's split-off energies were typically 5% under the measured ones (in Carrier and Wei, arXiv:cond-mat/0403409), while its gaps are usually too narrow, and its spin splittings have had only one test against measurement (Sakano et al., arXiv:1205.3005)."}, "notes": ["The bands, and so the gap, were made self-consistent with spin–orbit coupling, with no atom moved.", "The crystal has an inversion, which with time reversal keeps every level twofold, so no band's spins are split.", "Coordinates of k are in the reciprocal axes of the conventional cell."], "caution": "Some of these results are doubtful; see the notes after them.", "structure": {"cell": {"a": 12.857, "c": 11.906}, "sites": [["Na", "18f", 0.0043, 0.2248, 0.3884], ["Mo", "3a", 0, 0, 0], ["Br", "18f", 0.0083, 0.2195, 0.629], ["Br", "18f", 0.0101, 0.1616, 0.1199]], "relaxed_in": "r²SCAN+rVV10", "starting_structure": "a calculated one from the Alexandria database"}, "values": {"r²SCAN_gap_without_the_coupling_eV": 0.89, "r²SCAN_gap_with_the_coupling_eV": 0.76, "valence_top_at": "Γ", "conduction_bottom_at": "zone-boundary point k = (0.5, 0, 0.5)", "valence_spin_splitting_meV": 0, "valence_spin_splitting_coefficient_α_eV_Å": 0, "conduction_split_off_energy_eV": 0.17, "conduction_spin_splitting_meV": 0, "conduction_spin_splitting_coefficient_α_eV_Å": 0}, "ground_state": {"method": "r²SCAN+rVV10", "program": "dft", "energy_above_hull_meV_per_atom": 88, "magnetic_order": "none"}, "notes_on_the_results": {"notes": ["Without the coupling, the valence edge at Γ has three levels within 119 meV. With it, the second pair of levels there lies 107 meV lower than the first, and the third 299 meV lower. The closest fit to one threefold level has a split-off energy of 228 meV. That doesn't count as a value, since without the coupling another level lies only 117 meV beyond them, and may be among those pairs.", "Without the coupling, the conduction edge at the zone-boundary point k = (0.5, 0, 0.5) has three levels within 127 meV. With it, the second pair of levels there lies 82 meV higher than the first, and the third 234 meV higher. That fits one threefold level which the crystal field has split, with a split-off energy of 172 meV, though the levels' orbitals weren't examined.", "The remaining notes are on the crystal's structure and ground state.", "At its size, the gap in r²SCAN+rVV10 is typically 20 to 40% too narrow, by our tests, and can be under half the real one."]}, "run_times": {"this_property": ["r²SCAN single point (19 atoms, 3×3×3 k-mesh): 10 s on 4 vCPUs (Intel Xeon).", "r²SCAN single point (19 atoms, 100 k-points): 18 s on 16 vCPUs (Intel Xeon).", "r²SCAN single point with band energies, 3 runs (19 atoms, 54 k-points): from 10 s (bands at 15 k-points) to 16 s (bands at 62 k-points) on 16 vCPUs (Intel Xeon), summing to 39 s.", "r²SCAN+SOC single point with band energies (19 atoms, 54 k-points, with a search for the band edges over many further k-points): 17 s on 16 vCPUs (Intel Xeon).", "Together these used 20 vCPU-minutes."]}}